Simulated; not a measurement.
{"formula": "RbCrGeS3", "space_group": "P2_1/m", "property": "band gap", "method": {"name": "HSE06, without phonons or spin–orbit coupling", "program": "dft", "known_error": "In our tests on 44 magnetic insulators of 3d metals, HSE06 missed the measured gap, mostly an edge of absorption, by 0.7 eV on average, and was usually too wide."}, "notes": ["The least direct gap is taken within one spin.", "HSE06's band edges were sought on its k-mesh, at points where the ground state's bands lie at or near their edges, and where its own levels pointed to a narrower gap. So a place that symmetry doesn't fix is usually taken from those bands, and is only rough.", "HSE06 can open a false gap in a magnetic chalcogenide, pnictide or intermetallic compound of V, Cr, Fe, Co or Ni that is really a metal, or make a real gap far too wide: in one of our tests three times the measured one.", "Coordinates of k are in the reciprocal axes of the conventional cell.", "The remaining notes are on the crystal's structure and ground state.", "r²SCAN can choose the wrong magnetic order, or give one to a crystal that really has none."], "caution": "The crystal's structure or ground state is in some doubt; see the notes after the results.", "structure": {"cell": {"a": 8.287, "b": 3.645, "c": 10.268, "beta": 112.68}, "sites": [["Rb", "2e", 0.2186, 0.25, 0.2568], ["Cr", "2e", 0.6247, 0.25, 0.1502], ["Ge", "2e", 0.1373, 0.25, 0.5611], ["S", "2e", 0.1541, 0.25, 0.7897], ["S", "2e", 0.5848, 0.25, 0.9085], ["S", "2e", 0.6546, 0.25, 0.4008]], "relaxed_in": "r²SCAN", "starting_structure": "a calculated one from the Open Quantum Materials Database"}, "values": {"band_gap_eV": 1.36, "gap_type": "indirect", "valence_top_at": "near k = (0.49, 0.08, −0.49)", "conduction_bottom_at": "zone-boundary point k = (0, 0, 0.5)", "least_direct_gap_eV": 1.56, "least_direct_gap_at": "near k = (0, 0.09, 0.49)"}, "ground_state": {"method": "r²SCAN", "program": "dft", "energy_above_hull_meV_per_atom": 47, "band_gap_eV": 0.94, "magnetic_order": "ferromagnetic", "kind_of_order_is_decided_in_this_method": false}, "notes_on_the_results": {"notes": ["Both edges belong to the majority spin.", "The remaining notes are on the crystal's structure and ground state.", "The magnetic order is undecided, since the lowest states are too close to rank with confidence.", "The gap depends on the order: in r²SCAN and on the same k-points, another state, with opposed spins and no net moment, has a gap that is 0.05 eV wider."]}, "run_times": {"this_property": ["HSE06 single point with band energies (12 atoms, 30 k-points, bands at 9 k-points, spin-polarised): 58 s on 16 vCPUs (Intel Xeon).", "PBEsol+U single point (12 atoms, 12 k-points, spin-polarised): 9 s on 4 vCPUs (Intel Xeon).", "HSE06 single point (12 atoms, 30 k-points, spin-polarised): 36 s on 16 vCPUs (Intel Xeon).", "Together these used 26 vCPU-minutes."]}}